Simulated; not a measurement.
{"formula": "MgPt2In", "space_group": "P4/mmm", "property": "orbital make-up of the electronic states", "method": {"name": "r²SCAN, with Löwdin's projections of the states", "program": "our DFT code", "known_error": "In our tests on 61 crystals, our DFT code and VASP agreed within 0.05 eV on a centre and 1 point on a share nine times in ten, but another choice of orbitals often changes a share by 10 to 60% of itself, and typically moves a centre by 0.1 eV, or by 0.3 for an early metal's d and 0.7 for a metal's p."}, "notes": ["Our DFT code projects the states on free atoms' orbitals, made orthogonal by Löwdin's method, and our own script averages over energy, so counts and shares are approximate.", "A shell's centre is the mean energy of the middle 80% of its filled states, over all its element's atoms, and its marks are the means around their 10% and 90% points. Its count includes its share of the bonds, so a formally empty shell has one too.", "Energies are from the Fermi level, and states are counted down to −12 eV, or −17 for In 5s and In 5p. A shell may have gaps between its marks, so its centre is a mean and needn't be a level. Weight in a distant band can pull a mark far out, and the centre too.", "Densities of states are of both spins, and are converged to about 5%, except beside narrow peaks and in dips. Those at the Fermi level are averaged over about 0.1 eV, so beside a steep edge they take in its tail.", "The rest of the states lies in shells that aren't named, such as most elements' outer s, or in no orbital, as between the atoms. Most metals' empty p shells aren't projected on, so their neighbours' counts and shares take in part of that weight.", "These states are calculated without spin–orbit coupling, which would split In 5p and Pt 5d."], "caution": "The crystal's structure or ground state is in some doubt; see the notes after the results.", "structure": {"cell": {"a": 4.185, "c": 3.77}, "sites": [["Mg", "1a", 0, 0, 0], ["Pt", "2e", 0, 0.5, 0.5], ["In", "1c", 0.5, 0.5, 0]], "relaxed_in": "r²SCAN", "starting_structure": "a calculated one from the Alexandria database"}, "values": {"filled_shells": {"Pt 5d": {"electrons_per_atom": 9.2, "centre_eV": -3.68, "lower_mark_eV": -5.4, "upper_mark_eV": -2.2}, "In 5s": {"electrons_per_atom": 1.2, "centre_eV": -6.98, "lower_mark_eV": -9.4, "upper_mark_eV": -1.6}, "In 5p": {"electrons_per_atom": 2.5, "centre_eV": -4.42, "lower_mark_eV": -7.6, "upper_mark_eV": -1.0}}, "states_at_the_fermi_level_per_eV_per_atom": 0.23, "mean_states_per_eV_per_atom_in_ranges_from_the_fermi_level": {"−1.5 to 0 eV": 0.25, "−0.3 to 0 eV": 0.22, "0 to 0.3 eV": 0.29, "0 to 1.5 eV": 0.33}, "shares_at_the_fermi_level_percent": {"Pt 5d": 36, "In 5p": 32, "In 5s": 8, "the rest": 25}, "states_at_the_fermi_level_per_eV_per_atom_of_its_element": {"Pt 5d": 0.16, "In 5s": 0.074, "In 5p": 0.29}}, "ground_state": {"method": "r²SCAN", "program": "our DFT code", "energy_above_hull_meV_per_atom": 20, "magnetic_order": "none"}, "notes_on_the_results": {"notes": ["Within 1.5 eV of the Fermi level the density of states, per eV and atom and averaged over about 0.1 eV, is highest (0.53) at +0.35 eV. It stays above half of that from +0.12 to +1.18 eV. Within 1.5 eV of the Fermi level it is lowest (0.19) at −0.45 eV.", "The remaining notes are on the crystal's structure and ground state.", "The crystal's relaxation began in space group Cmmm with 4 atoms in the primitive cell, and ended within 0.03 Å of the higher symmetry of space group P4/mmm.", "Learned potentials relaxed some other structures of this formula and put them higher, and DFT didn't calculate them, so one may still be lower."]}, "run_times": {"this_property": ["Our DFT code, r²SCAN single point with density of states (4 atoms, 810 k-points, 4,352-point k-mesh for the density of states): 16 s on 4 vCPUs (AMD EPYC)."]}}